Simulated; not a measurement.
{"formula": "InNbO4", "space_group": "P2/c", "property": "relaxed structure and ground state", "method": {"name": "r²SCAN+D4", "program": "dft", "in_general": "The crystal is relaxed with density functional theory in a plane-wave PAW code, using r²SCAN+D4, with spin. That is r²SCAN, a meta-GGA functional, with the D4 correction for dispersion forces. DFT starts from a learned potential's guess (PET-MAD or PET-OMat) where that lies near the starting structure, and from the starting structure too where the guess goes far. A few collinear magnetic orders are tried wherever a moment survives, and the relaxation keeps the starting symmetry unless such an order lowers it. All this is at 0 K, for perfectly ordered crystals, without zero-point energy, spin–orbit coupling or a Hubbard U. D4 adds an attraction between pairs of atoms, whose strength goes by their elements, their numbers of neighbours and their estimated charges, and a term for triples. For many elements the pairs' strength can change abruptly with the number of neighbours, which put steps of up to 40 meV per atom in the energies of their measured crystals as we scaled the cells. Such steps turned up with Be, Na, Mg, K, Ca, Cr, Mn, Fe, Co, Ni, Rb, Sr, Tc, Ru, Pd, In, Sn, Cs, Ba, Eu, Re, Os, Tl and Pb, though seldom with some of them. Smaller ones, of up to about 7 meV per atom, also turned up with some of the other elements, most often Mo and W."}, "notes": ["The dispersion term of r²SCAN+D4 can change abruptly with an atom's number of neighbours. As we scaled measured crystals' cells, this put steps of up to 8 meV per atom in the energies of some with In. We didn't check this crystal or its elements' references for such a step. One could make its cell and energy wrong."], "structure": {"cell": {"a": 4.85, "b": 5.78, "c": 5.143, "beta": 91.01}, "sites": [["In", "2e", 0, 0.1817, 0.25], ["Nb", "2f", 0.5, 0.6787, 0.25], ["O", "4g", 0.2405, 0.1179, 0.5981], ["O", "4g", 0.2846, 0.3979, 0.0612]], "relaxed_in": "r²SCAN+D4", "starting_structure": "a measured one from the Crystallography Open Database", "before_relaxation": {"space_group": "P2/c", "cell": {"a": 4.835, "b": 5.771, "c": 5.144, "beta": 91.13}, "sites": [["In", "2e", 0, 0.1825, 0.25], ["Nb", "2f", 0.5, 0.6779, 0.25], ["O", "4g", 0.24, 0.118, 0.599], ["O", "4g", 0.283, 0.398, 0.062]]}}, "values": {"volume_Å3_per_atom": 12.01, "density_g_per_cm3": 6.26, "formation_energy_eV_per_atom": -2.56, "band_gap_eV": 3.8, "least_direct_gap_eV": 3.91, "magnetic_order": "none"}, "measured": ["Measured at an unlisted temperature: a = 4.835 Å, b = 5.771 Å, c = 5.144 Å and β = 91.13° (Brixner and Chen, Materials Research Bulletin 15, 607, 1980; COD 1524100). The relaxed volume is 0.5% larger. In the measured cell, the relaxed fractional coordinates put every atom within 0.01 Å of its measured place."], "notes_on_the_results": {"notes": ["Relaxed InNbO₄: space group P2/c, 12 atoms in the primitive cell, 12.01 Å³ per atom, 6.26 g/cm³", "Neighbours: In has 6 O (2 at 2.11, 2 at 2.15 and 2 at 2.24 Å) [InO₆ octahedron, angles 79 to 107°]. Nb has 6 O (2 at 1.88, 2 at 1.98 and 2 at 2.15 Å) [NbO₆ octahedron, uneven bonds, angles 74 to 103°]. O1 has 1 Nb at 1.88 Å and 2 In at 2.15 and 2.24 Å. O2 has 2 Nb at 1.98 and 2.15 Å and 1 In at 2.11 Å. The shortest Nb–Nb distance is 3.30 Å, In–In 3.32 Å and In–Nb 3.60 Å.", "Formation energy: −2.560 eV per atom, from fcc In (space group Fm-3m, not its usual form), bcc Nb (space group Im-3m) and O₂ molecules.", "Magnetism: no moments survive from a start with parallel spins.", "Band gap (r²SCAN+D4): 3.80 eV, indirect, from a point near k = (0.31, 0, −0.25) to a point near k = (0.16, 0, 0.49). The least direct gap is 3.91 eV, at the zone-boundary point k = (0, 0.5, 0). Here k is in the reciprocal axes of the conventional cell."]}, "run_times": {"this_calculation": ["r²SCAN+D4 single point, 2 runs (12 atoms): 7 s (72 k-points, spin-polarised) and 9 s (256 k-points) on 4 vCPUs (AMD EPYC).", "r²SCAN+D4 relaxation (12 atoms, 72 k-points, 6 steps): 8 s on 4 vCPUs (AMD EPYC).", "r²SCAN+D4 single point with band energies (12 atoms, 72 k-points, bands at 148 k-points): 5 s on 16 vCPUs (Intel Xeon).", "r²SCAN+D4 single point with band energies, 2 runs (12 atoms, 72 k-points): 5 s (bands at 20 k-points) and 7 s (bands at 75 k-points) on 4 vCPUs (AMD EPYC).", "Together these used 3.7 vCPU-minutes."]}}